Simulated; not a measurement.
{"formula": "Ca4As2S", "space_group": "I-42d", "property": "lattice thermal conductivity", "of": {"temperature_K": 600}, "method": {"name": "the phonons' Boltzmann equation with three-phonon, four-phonon and isotope scattering, and wave-like tunnelling between branches, on forces from r²SCAN", "program": "The DFT code, phono3py 4.13 and FourPhonon 1.3, with our own scripts for the force constants", "known_error": "In our test of r²SCAN near 300 K on 7 crystals with such strongly damped phonons, it was typically a factor of 1.4 from the measured value, and mostly too low."}, "notes": ["The crystal is taken as perfectly ordered, and any mixing of its elements on one kind of site, as in a solid solution, would usually lower the conductivity, and greatly if their masses differ widely.", "The conductivity is a mean over directions, for the perfect lattice as it is at 0 K, whether or not that survives to this temperature.", "The force constants were fitted to the forces in 100 randomly displaced supercells, with Born charges found by perturbation theory with r²SCAN.", "The strongest bonds set the cubic forces' share, which says little of a loosely held atom.", "The carriers' medians are weighted by the heat that each mode carries, and that of the free path needn't be the product of the other two. These medians follow whichever modes still carry the heat, so more scattering can raise them.", "Branches are counted from the lowest at each wavevector.", "The phonons' mesh has 490 wavevectors, and a listed mode's share of the heat is that of all its equivalent wavevectors together. The modes nearest Γ also stand for the longer waves that the mesh misses, so their shares, and those of the lowest frequencies, depend on the mesh. The four-phonon rates are sampled at random, so the lifetime and share of a mode that is scattered mostly that way can be far off.", "Tunnelling between branches is in the conductivity, and is left out of the shares of the heat and of the medians.", "Wavevectors q are in the reciprocal axes of the conventional cell.", "The remaining notes are on the crystal's structure and ground state.", "The gap in r²SCAN is typically 20 to 30% too narrow, by our tests."], "caution": "Some of these results are doubtful; see the notes after them.", "structure": {"cell": {"a": 8.803, "c": 8.877}, "sites": [["Ca", "16e", 0.0694, 0.1849, 0.3102], ["As", "8d", 0.3679, 0.25, 0.125], ["S", "4a", 0, 0, 0]], "relaxed_in": "r²SCAN", "starting_structure": "a calculated one from the Alexandria database"}, "values": {"conductivity_W_per_m_K": 1.1, "conductivity_by_axis_W_per_m_K": {"a": 1.0, "b": 1.0, "c": 1.3}, "isotopically_pure_conductivity_W_per_m_K": 1.1, "conductivity_in_100_nm_grains_W_per_m_K": 1.1, "conductivity_by_axis_within_one_100_nm_grain_W_per_m_K": {"a": 0.98, "b": 0.98, "c": 1.2}, "frequency_below_which_heat_is_carried_in_100_nm_grains_cm-1": {"50%": 66, "90%": 183}, "percent_of_heat_by_the_lowest_three_branches_in_100_nm_grains": 58, "lattice_thermal_diffusivity_mm2_per_s": 0.67, "isochoric_heat_capacity_MJ_per_m3_K": 1.66, "heat_carriers": {"median_free_path_nm": 3.6, "median_speed_km_per_s": 2.4, "median_lifetime_ps": 1.4, "percent_of_heat_capacity_that_carries_half_the_heat": 2.1}, "frequency_below_which_heat_is_carried_cm-1": {"50%": 63, "90%": 182}, "percent_of_heat_by_frequency_cm-1": {"0 to 20": 7, "20 to 40": 20, "40 to 60": 20, "60 to 80": 14, "80 to 100": 5, "100 to 120": 4, "120 to 140": 4, "140 to 160": 4, "160 to 180": 11, "180 to 200": 6, "over 200": 5}, "percent_of_heat_by_branch": {"1": 22, "2": 20, "3": 18, "4": 1, "5": 2, "6": 2, "7 to 42": 35}, "modes_that_carry_the_most_heat": [{"branch": 3, "at": "q = (1/7, 0, 0)", "equivalent_wavevectors": 4, "frequency_cm-1": 30, "speed_km_per_s": 5.4, "lifetime_ps": 5.7, "percent_of_heat": 3.7}, {"branch": 3, "at": "q = (1/7, 0, 1/5)", "equivalent_wavevectors": 8, "frequency_cm-1": 45, "speed_km_per_s": 4.6, "lifetime_ps": 2.3, "percent_of_heat": 2.5}, {"branch": 2, "at": "q = (1/7, 0, 0)", "equivalent_wavevectors": 4, "frequency_cm-1": 15, "speed_km_per_s": 2.7, "lifetime_ps": 15, "percent_of_heat": 2.5}, {"branch": 1, "at": "q = (1/7, 0, 0)", "equivalent_wavevectors": 4, "frequency_cm-1": 14, "speed_km_per_s": 2.6, "lifetime_ps": 15, "percent_of_heat": 2.2}, {"branch": 1, "at": "q = (1/7, 0, 1/5)", "equivalent_wavevectors": 8, "frequency_cm-1": 25, "speed_km_per_s": 2.6, "lifetime_ps": 5.9, "percent_of_heat": 2.1}, {"branch": 2, "at": "q = (1/7, 0, 1/5)", "equivalent_wavevectors": 8, "frequency_cm-1": 31, "speed_km_per_s": 3.3, "lifetime_ps": 3.7, "percent_of_heat": 2.0}, {"branch": 3, "at": "q = (1/7, 1/7, 0)", "equivalent_wavevectors": 4, "frequency_cm-1": 39, "speed_km_per_s": 4.9, "lifetime_ps": 4.0, "percent_of_heat": 2.0}, {"branch": 3, "at": "q = (1/7, 1/7, 1/5)", "equivalent_wavevectors": 8, "frequency_cm-1": 51, "speed_km_per_s": 4.5, "lifetime_ps": 2.2, "percent_of_heat": 1.9}], "heat_capacity_weighted_anharmonic_linewidth_percent_of_frequency": 5.2, "that_linewidth_without_four_phonon_scattering_percent": 3.2, "cubic_forces_at_classical_thermal_displacements_percent_of_harmonic": 24, "four_phonon_percent_of_heat_carrying_phonons_scattering": 26, "tunnelling_percent_of_conductivity": 38}, "ground_state": {"method": "r²SCAN", "program": "dft", "energy_above_hull_meV_per_atom": 17, "magnetic_order": "none"}, "notes_on_the_results": {"notes": ["The conductivity would be 26% higher without four-phonon scattering, and unchanged in the relaxation-time approximation.", "Our own correction for the longest sound waves, which phono3py's mesh samples poorly, gives 6% of the conductivity.", "The grains' walls are taken to scatter every phonon. The conductivity in grains includes 0.42 W/(m K) of tunnelling, which was calculated again with the walls' scattering added to the modes' widths. The values by axis within one grain include tunnelling.", "Tunnelling isn't calculated again for the mean values without four-phonon scattering and with one isotope of each element, but is held at 0.42 W/(m K).", "By the fitted force constants, the lowest optical mode at Γ is 83 cm⁻¹, with 36% of its kinetic energy on As, 34% on S and 30% on Ca; and the lowest mode of the waves that double the cell, at q = (1/2, 1/2, 0), is 62 cm⁻¹, moving the atoms mostly along c, with 50% of its kinetic energy on Ca, 37% on As and 13% on S. A mode can be low because its atoms are heavy, so these shares needn't show which atom is held most loosely.", "At 600 K its phonons are strongly damped. Heat then also shifts their frequencies, which is left out, and can change the value by a third or more.", "A separate calculation of its harmonic spectrum, by frozen waves, found no imaginary mode at its own wavevectors."]}, "run_times": {"this_property": ["Drawing of randomly displaced supercells: 1 s on 4 vCPUs (AMD EPYC).", "r²SCAN single point, 104 runs: from 8 s (56 atoms, 4 k-points) to 37 s (70 atoms, 12 k-points) on 16 vCPUs, summing to 32 min.", "r²SCAN DFPT permittivity and Born charges with their ground state (14 atoms, 45 k-points, further k-points of its own for the field's response): 19 s on 16 vCPUs (AMD EPYC).", "phono3py and FourPhonon, phonon Boltzmann transport with three-phonon scattering and randomly sampled four-phonon processes, after a fit of force constants to given forces (14 atoms, 490 three-phonon q-points): 3.0 min on 16 vCPUs (AMD EPYC).", "Together these used 9.4 vCPU-hours."]}}